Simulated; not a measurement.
{"formula": "AuSnNb2S4", "space_group": "P-3m1", "property": "Mössbauer parameters", "of": {"nucleus": "197Au"}, "method": {"name": "r²SCAN", "program": "dft", "known_error": "Those of linear gold(I) were 11 to 38% too small, and those of square-planar gold(III) up to 1.9 mm/s off, most of all where the measured one is near zero."}, "notes": ["Spin–orbit coupling is left out, which can move the gradients at and beside Au and Sn. In our tests it moved some heavy elements' by next to nothing, and Bi's in Bi₂Se₃ by over half."], "values": {"sites": {"Au": {"isomer_shift_mm_per_s": null, "quadrupole_splitting_mm_per_s": -4.31, "Vzz_1e21_V_per_m2": -40.6, "asymmetry": 0, "Vzz_axis": "along c (towards a neighbouring S)"}}}, "structure": {"cell": {"a": 3.351, "c": 16.434}, "sites": [["Au", "1a", 0, 0, 0], ["Sn", "1b", 0, 0, 0.5], ["Nb", "2d", "1/3", "2/3", 0.2348], ["S", "2c", 0, 0, 0.1411], ["S", "2c", 0, 0, 0.3287]], "relaxed_in": "r²SCAN", "starting_structure": "a calculated one from the Open Quantum Materials Database"}, "ground_state": {"method": "r²SCAN", "program": "dft", "energy_above_hull_meV_per_atom": 25, "magnetic_order": "none"}, "notes_on_the_results": {"notes": ["The parameters are for atoms at rest. Velocities are for the γ ray of 77.3 keV. The splitting has the sign of eQVzz, for the ground level's tabulated quadrupole moment Q of +547 mb (Stone, IAEA, INDC(NDS)-0833, 2021).", "At Au the isomer shift comes out as +1.61 mm/s.", "By Löwdin's projections in the DFT code, Au's d orbitals hold 9.68 electrons, and dxy + dx²−y² − (dxz + dyz)/2 − dz² is +0.24, with z along the axis of Vzz. These counts move charge from anions to cations, so they compare only between sites with like neighbours, and to about 0.03 electron. A positive imbalance makes Vzz more positive, but uneven p orbitals, which aren't counted, often outweigh it.", "The isomer shift is against a source in Pt, from the density at the nucleus by a straight line that is fitted to the measured shifts of 12 sites. It misses those by nearly a fifth of their range, so the shift isn't given as a value."]}, "run_times": {"this_property": ["r²SCAN single point with electric field gradients (8 atoms, 2,304 k-points): 2.0 min on 4 vCPUs (Intel Xeon).", "r²SCAN single point with electric field gradients on a coarser k-mesh as a check (8 atoms, 1,444 k-points): 31 s on 4 vCPUs (Intel Xeon).", "r²SCAN single point (8 atoms, 576 k-points): 19 s on 4 vCPUs (AMD EPYC).", "Together these used 11 vCPU-minutes."]}}